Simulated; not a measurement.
{"formula": "V3Si2O5(OH)4", "space_group": "P31m", "property": "effective masses", "method": {"name": "r²SCAN+U+rVV10 without spin–orbit coupling or phonons, as the bare bands' conductivity masses, averaged over each edge's carriers at 300 K", "program": "The DFT code and BoltzTraP2 26.3.1"}, "notes": ["A carrier's mass is the harmonic mean over directions.", "The distance to the next band is the least at one k-point, among the states within 0.1 eV of the edge.", "The masses are averaged over magnetic domains.", "The moments are held in their order, which a real crystal may have lost at 300 K. Another order, even of nearly the same energy, can halve or double a heavy mass.", "Values are capped at 50 mₑ. A heavier mass is only rough, and the interpolation's noise can make it far too light.", "These masses can depend strongly on the U, and with the same U two codes differed by a quarter in one of our tests. Real carriers in such a crystal may hop as small polarons, which are left out.", "The remaining notes are on the crystal's structure and ground state.", "In our tests on oxides, the gap in r²SCAN with a U missed measured ones by 0.5 eV on average, and was about as often too wide as too narrow.", "r²SCAN+U+rVV10 can choose the wrong magnetic order, or give one to a crystal that really has none."], "caution": "Some of these results are doubtful; see the notes after them.", "values": {"electron_mass_mₑ": 0.55, "electron_masses_by_direction_mₑ": {"in the ab plane": 0.51, "along c": 0.66}, "electron_density_of_states_mass_mₑ": 0.54, "effective_density_of_conduction_states_at_300_K_per_cm3": 1e+19, "distance_to_the_next_conduction_band_of_its_spin_eV": 1.51, "hole_mass_mₑ": 4.4, "hole_masses_by_direction_mₑ": {"in the ab plane": 2.9, "along c": "over 50"}, "hole_density_of_states_mass_mₑ": 14, "effective_density_of_valence_states_at_300_K_per_cm3": 1.4e+21, "distance_to_the_next_valence_band_of_its_spin_eV": 0.24}, "structure": {"cell": {"a": 5.339, "c": 7.365}, "sites": [["V", "3c", 0.3324, 0, 0], ["H", "1a", 0, 0, 0.2909], ["H", "3c", 0.657, 0, 0.7213], ["Si", "2b", "1/3", "2/3", 0.3826], ["O", "1a", 0, 0, 0.1603], ["O", "2b", "1/3", "2/3", 0.166], ["O", "3c", 0.5117, 0, 0.4626], ["O", "3c", 0.6664, 0, 0.8519]], "relaxed_in": "r²SCAN+U+rVV10 (U = 1 eV on V)", "starting_structure": "a calculated one from the Open Quantum Materials Database"}, "ground_state": {"method": "r²SCAN+U+rVV10", "program": "dft", "energy_above_hull_meV_per_atom": 42, "magnetic_order": "antiferromagnetic", "kind_of_order_is_decided_in_this_method": false}, "notes_on_the_results": {"notes": ["Holes: 2.93 mₑ in the ab plane and over 1400 along c, with a harmonic mean of 4.39. Their density-of-states mass, with all bands and valleys, is 14.3 mₑ. At the edge's own wavevector, the next band of its spin lies 0.44 eV lower. Among the states within 0.1 eV of the edge, that vertical distance falls to about 0.24 eV.", "The gap of these bands, 0.82 eV, is well under HSE06's, 1.82, but HSE06 can overstate the gaps of such compounds, so either may be the nearer.", "The magnetic cell is twice as large as the crystal's primitive cell. That folds the bands, so the next band can be the same one, brought from another wavevector.", "The remaining notes are on the crystal's structure and ground state.", "The magnetic order is undecided, since the lowest states are too close to rank with confidence.", "A non-collinear magnetic order, of which none was calculated, is likely to be lower.", "In its magnetic order, a distortion strains the crystal by up to 1.8% and shifts atoms by up to 0.02 Å, which is averaged out in the structure that is given."], "on_the_method": {"known_error": "We have no test on magnets or on bands as narrow as its holes', whose masses depend strongly on the functional and the U, and whose real carriers often hop as small polarons."}}, "run_times": {"this_property": ["r²SCAN+U+rVV10 single point with band energies, 6 runs (36 atoms, 96 k-points, spin-polarised): from 43 s (bands at 52 k-points) to 2.4 min (bands at 253 k-points) on 16 vCPUs, summing to 9.1 min.", "BoltzTraP2, band interpolation and Boltzmann transport (36 atoms, 10 bands, 554 irreducible k-points): 5 s on 4 vCPUs (Intel Xeon).", "Together these used 2.4 vCPU-hours."]}}